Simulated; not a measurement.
{"formula": "Zr4CoNiAs2", "space_group": "Pm", "property": "magnetic ground state among collinear orders", "method": {"name": "r²SCAN", "program": "dft", "known_error": "On metals of V to Ni other than oxides and halides in our tests, it told rightly whether a magnet has a net moment or is an antiferromagnet in 82 of 96, made strong magnets' net moments 14% too large on average, and gave moments to 13 of 22 that have no magnetic order. Its competing phases and elements may have used any of our builds. Put on one zero, their energies agreed within 0.13 meV per atom in nine of ten, but about one magnetic run in fifty ended in another state."}, "notes": ["The moments are spins alone, and a site's is that within a sphere whose radius is about 0.4 of its atom's shortest bond.", "A label such as Zr1 counts that element's sites, in the structure's order.", "r²SCAN puts the magnetic metals Cr, Fe and Co too low in energy beside many of their compounds, so one that has been made can seem unstable, most of all where that element is among its competing phases.", "Plain r²SCAN's moments in the antiferromagnetic metals that we tested were about right where the measured ones are large, but 1 to 2 μB too high where those are about 2 μB or less. Plain r²SCAN also gives moments, small or large, to many metals that have no magnetic order."], "caution": "Some of these results are doubtful; see the notes after them.", "structure": {"cell": {"a": 5.34, "b": 3.706, "c": 7.596, "beta": 109.72}, "sites": [["Zr", "1a", 0, 0, 0], ["Zr", "1a", 0.472, 0, 0.485], ["Zr", "1b", 0.0706, 0.5, 0.6487], ["Zr", "1b", 0.5412, 0.5, 0.1261], ["Co", "1a", 0.3995, 0, 0.8635], ["Ni", "1b", 0.1343, 0.5, 0.2728], ["As", "1a", 0.9063, 0, 0.3561], ["As", "1b", 0.6361, 0.5, 0.7747]], "relaxed_in": "r²SCAN", "starting_structure": "a calculated one from the Open Quantum Materials Database"}, "values": {"magnetic_order": "antiferromagnetic", "kind_of_order_is_decided_in_this_method": true, "net_moment_μB_per_formula_unit": 0.0, "site_moments_μB": {"Zr1": [0.09, -0.09], "Co": [1.11, -1.11]}, "list_of_orders": [{"order": "the ground state's order (spins opposed in all of the Co–Co pairs at 3.71 Å, all at 5.33 Å and none at 7.57 Å)", "energy_meV_per_magnetic_atom": -36}, {"order": "spins opposed in all of the Co–Co pairs at 3.71 Å, all at 5.33 Å and all at 7.57 Å", "energy_meV_per_magnetic_atom": -33}, {"order": "spins opposed in all of the Co–Co pairs at 3.71 Å, all at 5.33 Å and half at 7.57 Å", "energy_meV_per_magnetic_atom": -32}, {"order": "spins opposed in all of the Co–Co pairs at 3.71 Å, none at 5.33 Å and all at 7.57 Å", "energy_meV_per_magnetic_atom": -21}, {"order": "no moments", "energy_meV_per_magnetic_atom": 0}]}, "ground_state": {"method": "r²SCAN", "program": "dft", "energy_above_hull_meV_per_atom": 7}, "notes_on_the_results": {"notes": ["By their coarse meshes of k-points, the list's energies can be several meV off.", "Spins are opposed in all of the Co–Co pairs at 3.71 Å and in all at 5.34 Å. The spins form alternating (110) layers, 3.0 Å apart. Only some starts reach its moments, and DFT often gives such a metal moments that the real one lacks, so this one's may not be real.", "This is the lowest state found from 13 collinear starts. The list's distances and energies, per Co, are from rougher runs with fewer k-points, on the structure relaxed from parallel spins. With the two compared states relaxed and with the full k-points, this state lies 45 meV per Co below the state without moments. The list leaves out further states, from −17.2 up."]}}